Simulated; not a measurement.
{"material": "amorphous SiO₂/largely crystalline HfO₂ with an oxide layer of 75% Ti and 25% Yb", "family": "dipole layers between amorphous silica and largely crystalline hafnia", "design": {"dopant": "Ti", "codopant": "Yb", "share": 25}, "added_cations_1e14_per_cm2": {"Ti": 5.44, "Yb": 1.81}, "method": "Learned potentials made this structure. NEP89 quenched the two films, and PET-MAD relaxed them, and then, with every mass set to 25 u, melted the middle of the stack at 5000 K, held it at 3200 K for 4.5 ps, cooled it to 1400 K in 9 ps and then to 100 K, and relaxed it. r²SCAN in VASP at 420 eV (PAW, Γ point, dipole correction) then relaxed it for up to 12 steps, towards 0.12 eV/Å. Atoms tagged 0 stayed where the potentials put them, and those tagged 2 moved as one body. A threshold shift is the vacuum step of a blank, which is the same stack with a layer of HfO₂, less this stack's. The learned potential is poor for open 4f shells, so it melted Lu in place of Yb, and only the DFT relaxation tells the two apart. There Yb is trivalent, with its 4f electrons held in the core, so their levels are left out of the gap. Our DFT code has no PAW file of Eu, Gd or Yb with 4f in the core, so VASP calculated these cells. The undoped ones are our DFT code's.", "check_against_measurements": "This method missed its check: for six elements, differences between mean shifts were 0.32 V off, where 0.25 was allowed and predicting no change gives 0.44. That supports a large change's direction, and not its size. The other quantities are unchecked. Measured with Ti alone, in other stacks: about +0.25 V for 1 nm of its oxide (Maeng et al., Applied Physics Letters 96, 082905, 2010). No measured shift was compared for Yb.", "limits": "There is no silicon channel, gate metal or fixed charge, and the layer was put at the interface by hand. The potentials have no explicit long-range electrostatics. PET-MAD's energies favour large dipoles more than r²SCAN's do, so it probably exaggerates differences between layers. The slab's free faces can set its gap. The melt's height is fixed by an assumed volume for each oxide, which the added thickness mostly repeats.", "note": "This is one small glass. Its step scatters from glass to glass by 0.6 to 1.2 V, depending on the layer, so only the mean of many is a prediction. A state's shares are of its weight inside VASP's PAW spheres, and another division would give other shares.", "zero_of_the_shifts": "The blank only adds HfO₂ to HfO₂, which should shift nothing, yet its vacuum step lies 0.26 ± 0.05 V from that of the stack with no layer, for an unknown cause. So the zero of these shifts is unsure by about that much, and those from the blank were mostly more negative than the measured ones. This layer's mean shift is negative from the blank and positive from the stack with no layer, so the calculation doesn't show which way it moves a threshold.", "threshold_shift_of_all_cells_V": {"mean": -0.087, "standard_error": 0.07, "cells": 126, "mean_from_the_stack_with_no_layer": 0.182}, "r2SCAN": {"vacuum_step_hafnia_less_silica_eV": -1.747, "slab_gap_eV": 3.363, "highest_filled_state_shares": {"O": 0.88, "Si": 0.0, "Hf": 0.11, "Ti": 0.0, "Yb": 0.01}, "lowest_empty_state_shares": {"O": 0.11, "Si": 0.01, "Hf": 0.02, "Ti": 0.87, "Yb": 0.0}, "threshold_shift_V": 0.365, "largest_force_left_eV_per_angstrom": 0.088, "dopants": {"Ti": {"effective_coordination_number": 4.05, "oxygen_bond_angstrom": 1.847, "share_of_its_oxygens_on_Si": 0.52, "share_of_its_oxygens_on_Hf": 0.48}, "Yb": {"effective_coordination_number": 5.14, "oxygen_bond_angstrom": 2.205, "share_of_its_oxygens_on_Si": 0.45, "share_of_its_oxygens_on_Hf": 0.64}}, "Si_O_Si_bridges": 39, "oxygens_on_one_Si": 18, "O_O_bonds": 0}, "structure_from_the_learned_potentials": {"cell_angstrom": [10.5, 10.5, 29.0], "elements": "O O O O O O O O Si O Si O O O Si O Si O O Si O Si O O Si Si Si O O O Si O O O Si O Si O O O Si O O O O O O O O Si Si Si Si O Si O O O O Si O O Si O Si O Si O O O Si Si Hf O O Hf Hf O O O O Hf O O O O O Hf O Hf O O O O Hf O O Hf O Hf O Hf O O O O O O Hf O O O O Hf Hf Hf O Hf O O Hf O O O Hf O Hf O O O Hf Hf O O Hf O Hf O O O Hf O Hf O O Ti O O O O O Ti Ti Ti O Yb O O O Ti O O O O O Yb Ti", "tags": "00101010110110110010100000011110010101010110100010100010111100111010101121212222121221211112112121121212221122221211212211212212212211211112121111111111111111111111111", "positions_angstrom": [[5.346, 7.885, 5.573], [6.791, 5.822, 5.974], [1.39, 5.62, 11.579], [0.037, 2.566, 6.789], [6.034, 3.544, 11.969], [3.437, 4.273, 8.208], [9.352, 2.617, 13.979], [1.665, 0.792, 5.82], [6.889, 8.545, 11.275], [9.588, 0.674, 9.708], [1.586, 2.216, 6.583], [7.408, 4.927, 10.142], [2.342, 8.176, 11.825], [2.336, 8.826, 7.319], [0.222, 10.433, 10.622], [7.183, 2.812, 15.477], [7.77, 0.373, 6.421], [4.191, 5.452, 5.949], [10.437, 3.54, 11.893], [1.474, 7.513, 7.795], [7.034, 1.777, 10.241], [8.383, 5.905, 6.243], [7.542, 0.557, 8.017], [5.347, 9.317, 7.769], [9.937, 8.491, 6.033], [5.214, 8.133, 8.884], [2.143, 9.734, 5.958], [3.835, 9.502, 14.852], [8.084, 7.842, 12.131], [3.95, 8.585, 9.786], [8.129, 10.051, 14.836], [5.153, 6.782, 7.968], [8.458, 3.424, 8.108], [0.551, 0.853, 11.922], [2.932, 2.97, 9.023], [3.588, 3.912, 13.532], [5.375, 6.476, 6.371], [7.975, 5.827, 15.961], [8.534, 5.994, 7.868], [1.186, 1.444, 16.938], [9.028, 3.075, 6.61], [7.507, 9.88, 10.58], [10.001, 4.906, 9.706], [8.937, 9.77, 6.122], [6.018, 6.03, 12.275], [9.098, 7.178, 5.496], [3.725, 9.862, 5.517], [1.899, 6.135, 7.016], [1.635, 9.982, 9.953], [8.52, 4.809, 8.978], [9.663, 4.102, 13.189], [2.922, 4.879, 6.777], [5.168, 9.394, 6.14], [10.449, 7.977, 7.487], [9.466, 8.557, 12.567], [0.84, 8.941, 5.254], [6.371, 7.786, 9.95], [1.718, 3.467, 9.985], [10.115, 9.05, 11.182], [8.724, 2.39, 15.508], [6.382, 10.398, 5.708], [2.355, 1.893, 7.969], [2.41, 8.555, 10.254], [4.137, 2.375, 9.912], [7.938, 0.597, 9.594], [8.192, 1.866, 5.913], [2.817, 3.15, 14.664], [2.261, 3.598, 5.985], [1.702, 7.373, 9.376], [8.988, 4.465, 5.758], [0.662, 4.421, 10.737], [6.963, 4.88, 11.72], [3.905, 2.49, 23.321], [1.059, 10.239, 14.562], [2.616, 4.243, 23.691], [5.474, 9.692, 18.974], [1.239, 4.242, 22.221], [0.117, 9.492, 21.925], [7.897, 5.985, 21.731], [7.892, 9.487, 21.73], [8.104, 8.667, 15.591], [3.902, 9.49, 23.322], [1.634, 6.924, 16.506], [5.37, 5.991, 21.924], [5.056, 7.74, 23.742], [6.42, 4.305, 20.185], [2.643, 9.49, 21.739], [2.377, 0.288, 15.919], [3.798, 6.113, 17.835], [5.391, 2.159, 16.54], [5.31, 4.39, 15.934], [7.861, 7.739, 23.683], [6.622, 0.066, 14.484], [1.223, 4.294, 18.204], [1.239, 7.743, 22.223], [0.969, 7.314, 19.987], [2.611, 0.74, 23.693], [0.236, 2.422, 18.331], [5.029, 8.38, 17.455], [3.907, 5.99, 23.319], [6.882, 0.635, 20.032], [6.49, 4.242, 22.216], [5.612, 7.756, 20.068], [10.302, 7.743, 23.746], [5.058, 4.241, 23.744], [2.613, 7.743, 23.695], [0.024, 7.645, 13.354], [3.686, 4.321, 19.628], [9.15, 9.49, 23.314], [2.647, 5.994, 21.738], [0.12, 2.492, 21.925], [5.366, 9.492, 21.926], [4.189, 0.464, 19.819], [9.152, 2.491, 23.315], [0.943, 8.049, 18.128], [3.57, 7.711, 16.117], [5.053, 0.742, 23.746], [3.41, 2.207, 19.772], [7.86, 0.743, 23.679], [10.3, 0.741, 23.743], [6.847, 7.591, 16.735], [3.735, 1.847, 15.272], [7.863, 4.244, 23.692], [8.734, 7.8, 20.091], [6.483, 0.742, 22.214], [7.894, 2.499, 21.731], [8.634, 9.74, 19.551], [0.122, 5.993, 21.93], [10.304, 4.24, 23.745], [1.518, 1.689, 19.684], [1.237, 0.742, 22.221], [9.152, 5.989, 23.317], [9.963, 6.583, 17.931], [6.732, 3.048, 17.919], [6.486, 7.742, 22.213], [3.816, 2.694, 17.785], [9.661, 6.167, 19.855], [6.545, 5.923, 18.037], [7.353, 9.116, 18.223], [2.645, 2.488, 21.739], [5.168, 5.859, 19.524], [5.367, 2.492, 21.926], [7.738, 2.724, 19.621], [9.181, 1.374, 19.085], [10.241, 9.52, 18.406], [0.29, 1.066, 13.662], [8.266, 4.723, 12.695], [5.458, 0.47, 17.362], [9.075, 9.931, 13.46], [2.466, 9.235, 17.19], [2.378, 4.145, 15.9], [5.111, 10.058, 13.557], [5.465, 2.094, 11.124], [1.642, 6.867, 12.887], [8.922, 0.773, 15.613], [0.202, 5.304, 16.272], [3.002, 6.743, 14.149], [5.717, 8.866, 12.363], [4.841, 0.932, 12.423], [3.001, 4.46, 17.73], [1.52, 2.284, 14.16], [0.024, 5.007, 14.174], [9.532, 3.259, 16.613], [9.274, 4.072, 19.543], [5.418, 7.1, 15.38], [4.855, 5.534, 13.94], [6.937, 4.586, 16.685]]}, "structure_after_r2SCAN": {"cell_angstrom": [10.5, 10.5, 29.0], "elements": "O O O O O O O O Si O Si O O O Si O Si O O Si O Si O O Si Si Si O O O Si O O O Si O Si O O O Si O O O O O O O O Si Si Si Si O Si O O O O Si O O Si O Si O Si O O O Si Si Hf O O Hf Hf O O O O Hf O O O O O Hf O Hf O O O O Hf O O Hf O Hf O Hf O O O O O O Hf O O O O Hf Hf Hf O Hf O O Hf O O O Hf O Hf O O O Hf Hf O O Hf O Hf O O O Hf O Hf O O Ti O O O O O Ti Ti Ti O Yb O O O Ti O O O O O Yb Ti", "tags": "00101010110110110010100000011110010101010110100010100010111100111010101121212222121221211112112121121212221122221211212211212212212211211112121111111111111111111111111", "positions_angstrom": [[5.346, 7.885, 5.573], [6.791, 5.822, 5.974], [1.365, 5.637, 11.532], [0.037, 2.566, 6.789], [6.0, 3.574, 11.991], [3.437, 4.273, 8.208], [9.285, 2.616, 13.871], [1.665, 0.792, 5.82], [6.883, 8.534, 11.236], [9.58, 0.671, 9.673], [1.586, 2.216, 6.583], [7.387, 4.91, 10.112], [2.318, 8.232, 11.807], [2.336, 8.826, 7.319], [0.221, 10.422, 10.561], [7.098, 2.793, 15.326], [7.77, 0.373, 6.421], [4.191, 5.452, 5.949], [10.402, 3.536, 11.823], [1.474, 7.513, 7.795], [7.059, 1.809, 10.248], [8.383, 5.905, 6.243], [7.542, 0.557, 8.017], [5.347, 9.317, 7.769], [9.937, 8.491, 6.033], [5.214, 8.133, 8.884], [2.143, 9.734, 5.958], [3.779, 9.515, 14.736], [8.079, 7.828, 12.08], [3.96, 8.586, 9.793], [8.092, 10.055, 14.72], [5.153, 6.782, 7.968], [8.458, 3.424, 8.108], [0.55, 0.838, 11.858], [2.932, 2.97, 9.023], [3.476, 3.964, 13.387], [5.375, 6.476, 6.371], [7.925, 5.848, 15.799], [8.534, 5.994, 7.868], [1.165, 1.443, 16.792], [9.028, 3.075, 6.61], [7.478, 9.895, 10.568], [10.004, 4.93, 9.676], [8.937, 9.77, 6.122], [5.982, 6.073, 12.171], [9.098, 7.178, 5.496], [3.725, 9.862, 5.517], [1.899, 6.135, 7.016], [1.634, 9.982, 9.887], [8.52, 4.809, 8.978], [9.618, 4.098, 13.108], [2.922, 4.879, 6.777], [5.168, 9.394, 6.14], [10.449, 7.977, 7.487], [9.455, 8.559, 12.496], [0.84, 8.941, 5.254], [6.4, 7.776, 9.904], [1.721, 3.47, 9.974], [10.11, 9.029, 11.106], [8.642, 2.39, 15.382], [6.382, 10.398, 5.708], [2.355, 1.893, 7.969], [2.412, 8.569, 10.228], [4.149, 2.371, 9.888], [7.931, 0.609, 9.589], [8.192, 1.866, 5.913], [2.727, 3.185, 14.527], [2.261, 3.598, 5.985], [1.714, 7.37, 9.372], [8.988, 4.465, 5.758], [0.657, 4.426, 10.698], [6.93, 4.899, 11.676], [3.792, 2.577, 23.094], [1.009, 10.224, 14.492], [2.503, 4.33, 23.464], [5.378, 9.764, 18.777], [1.127, 4.329, 21.994], [0.004, 9.58, 21.697], [7.784, 6.072, 21.503], [7.779, 9.574, 21.502], [8.067, 8.661, 15.454], [3.789, 9.577, 23.094], [1.585, 6.898, 16.417], [5.258, 6.078, 21.696], [4.943, 7.827, 23.515], [6.307, 4.369, 19.975], [2.53, 9.578, 21.511], [2.372, 0.303, 15.773], [3.776, 6.157, 17.667], [5.305, 2.207, 16.372], [5.242, 4.408, 15.762], [7.748, 7.826, 23.455], [6.592, 0.076, 14.372], [1.114, 4.286, 18.066], [1.126, 7.83, 21.996], [0.858, 7.417, 19.791], [2.498, 0.828, 23.465], [0.194, 2.403, 18.148], [4.958, 8.419, 17.297], [3.794, 6.077, 23.092], [6.783, 0.716, 19.815], [6.378, 4.329, 21.989], [5.532, 7.823, 19.869], [10.189, 7.83, 23.519], [4.945, 4.328, 23.516], [2.5, 7.83, 23.467], [-0.005, 7.657, 13.312], [3.591, 4.393, 19.468], [9.037, 9.577, 23.086], [2.534, 6.081, 21.51], [0.007, 2.58, 21.698], [5.253, 9.58, 21.699], [4.113, 0.548, 19.641], [9.039, 2.578, 23.087], [0.822, 8.116, 17.935], [3.502, 7.713, 16.009], [4.94, 0.829, 23.518], [3.33, 2.269, 19.595], [7.747, 0.83, 23.451], [10.187, 0.828, 23.515], [6.766, 7.635, 16.588], [3.669, 1.906, 15.126], [7.75, 4.331, 23.464], [8.605, 7.886, 19.877], [6.37, 0.829, 21.986], [7.781, 2.586, 21.503], [8.529, 9.826, 19.348], [0.01, 6.08, 21.702], [10.192, 4.327, 23.517], [1.442, 1.694, 19.526], [1.124, 0.829, 21.994], [9.039, 6.076, 23.089], [9.859, 6.653, 17.752], [6.646, 3.069, 17.742], [6.373, 7.829, 21.985], [3.752, 2.767, 17.637], [9.535, 6.259, 19.67], [6.481, 5.986, 17.866], [7.244, 9.212, 18.024], [2.532, 2.575, 21.512], [5.083, 5.93, 19.34], [5.255, 2.58, 21.698], [7.669, 2.804, 19.424], [9.109, 1.447, 18.938], [10.114, 9.583, 18.198], [0.219, 1.049, 13.591], [8.23, 4.751, 12.646], [5.239, 0.498, 17.15], [9.048, 9.952, 13.351], [2.386, 9.241, 17.027], [2.297, 4.172, 15.771], [5.067, 10.046, 13.473], [5.467, 2.11, 11.11], [1.613, 6.889, 12.833], [8.88, 0.778, 15.504], [0.125, 5.32, 16.172], [2.966, 6.761, 14.091], [5.691, 8.843, 12.299], [4.791, 0.938, 12.357], [2.909, 4.518, 17.593], [1.437, 2.293, 14.071], [-0.024, 4.998, 14.096], [9.455, 3.258, 16.486], [9.127, 4.194, 19.363], [5.364, 7.126, 15.246], [4.794, 5.556, 13.817], [6.872, 4.63, 16.532]]}, "run_times": ["melt and quench of 2 cells with the learned potential PET-MAD, 64 runs (167 atoms): 2,597 to 5,814 s each on 4 vCPUs (AMD EPYC, Intel Xeon).", "r²SCAN relaxation in VASP, 128 runs (167 atoms): 1,083 to 16,173 s each on 16 vCPUs (AMD EPYC, Intel Xeon).", "HSE06 single point in VASP, 4 runs (167 atoms): 1,856 to 2,210 s each on 16 vCPUs (AMD EPYC, Intel Xeon)."]}